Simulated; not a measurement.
{"formula": "RbNaGa2Cl8", "space_group": "R-3", "property": "band gap", "method": {"name": "HSE06, without phonons or spin–orbit coupling, but for the values that name the coupling", "program": "dft"}, "values": {"band_gap_eV": 6.08, "gap_type": "direct", "valence_top_at": "Γ", "conduction_bottom_at": "Γ", "least_direct_gap_eV": 6.08, "band_gap_with_spin_orbit_eV": 6.04}, "structure": {"cell": {"a": 6.38, "c": 27.126}, "sites": [["Rb", "3a", 0, 0, 0], ["Na", "3b", 0, 0, 0.5], ["Ga", "6c", 0, 0, 0.2516], ["Cl", "6c", 0, 0, 0.332], ["Cl", "18f", -0.0037, 0.3538, 0.44]], "relaxed_in": "r²SCAN+rVV10", "starting_structure": "a calculated one from the Alexandria database"}, "ground_state": {"method": "r²SCAN+rVV10", "program": "dft", "energy_above_hull_meV_per_atom": 0, "band_gap_eV": 5.2, "magnetic_order": "none"}, "notes_on_the_results": {"notes": ["The gap with spin–orbit coupling is HSE06's, less the 0.04 eV that the coupling takes from the gap in r²SCAN on this structure."], "on_the_method": {"known_error": "In our tests on 19 halides to which it gave over 6 eV, HSE06 was 2 eV narrower than the measured gap on average."}}, "run_times": {"this_property": ["HSE06 single point with band energies (12 atoms, 25 k-points, bands at 5 k-points): 17 s on 16 vCPUs (AMD EPYC).", "r²SCAN single point, 2 runs (12 atoms): 6 s (32 k-points) and 14 s (196 k-points) on 4 vCPUs (AMD EPYC).", "r²SCAN single point with band energies, 2 runs (12 atoms, 32 k-points): 9 s (bands at 18 k-points) and 15 s (bands at 50 k-points) on 4 vCPUs (AMD EPYC).", "r²SCAN+SOC single point with band energies (12 atoms, 32 k-points, with a search for the band edges over many further k-points): 8 s on 16 vCPUs (AMD EPYC).", "Together these used 9.6 vCPU-minutes.", "Of these, the runs added for a study of the band edges with spin–orbit coupling (methods run: r²SCAN, r²SCAN+SOC) used 5.1 vCPU-minutes.", "A calculation may also rest on runs that weren't added for it."]}}